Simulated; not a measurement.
{"formula": "Ag4Sn3Te8", "space_group": "R-3m", "property": "orbital make-up of the electronic states", "method": {"name": "r²SCAN+rVV10, with Löwdin's projections of the states", "program": "our DFT code", "known_error": "In our tests on 61 crystals, our DFT code and VASP agreed within 0.05 eV on a centre and 1 point on a share nine times in ten, but another choice of orbitals often changes a share by 10 to 60% of itself, and typically moves a centre by 0.1 eV, or by 0.3 for an early metal's d and 0.7 for a metal's p."}, "notes": ["Our DFT code projects the states on free atoms' orbitals, made orthogonal by Löwdin's method, and our own script averages over energy, so counts and shares are approximate.", "A shell's centre is the mean energy of the middle 80% of its filled states, over all its element's atoms, and its marks are the means around their 10% and 90% points. Its count includes its share of the bonds, so a formally empty shell has one too.", "Energies are from the Fermi level, and states are counted down to −12 eV, or −17 for Sn 5s, Sn 5p, Te 5s and Te 5p. A shell may have gaps between its marks, so its centre is a mean and needn't be a level. Weight in a distant band can pull a mark far out, and the centre too.", "Densities of states are of both spins, and are converged to about 5%, except beside narrow peaks and in dips. Those at the Fermi level are averaged over about 0.1 eV, so beside a steep edge they take in its tail.", "The rest of the states lies in shells that aren't named, such as most elements' outer s, or in no orbital, as between the atoms. Most metals' empty p shells aren't projected on, so their neighbours' counts and shares take in part of that weight.", "These states are calculated without spin–orbit coupling, which would split Sn 5p and Te 5p."], "values": {"filled_shells": {"Ag 4d": {"electrons_per_atom": 9.8, "centre_eV": -4.47, "lower_mark_eV": -5.4, "upper_mark_eV": -3.1}, "Sn 5s": {"electrons_per_atom": 1.5, "centre_eV": -7.69, "lower_mark_eV": -12.2, "upper_mark_eV": -3.4}, "Sn 5p": {"electrons_per_atom": 2.2, "centre_eV": null, "lower_mark_eV": null, "upper_mark_eV": -2.0}, "Te 5s": {"electrons_per_atom": 1.8, "centre_eV": -11.31, "lower_mark_eV": -12.3, "upper_mark_eV": -7.1}, "Te 5p": {"electrons_per_atom": 4.4, "centre_eV": -2.72, "lower_mark_eV": -5.7, "upper_mark_eV": -0.7}}, "states_at_the_fermi_level_per_eV_per_atom": 0.35, "mean_states_per_eV_per_atom_in_ranges_from_the_fermi_level": {"−1.5 to 0 eV": 0.56, "−0.3 to 0 eV": 0.4, "0 to 0.3 eV": 0.39, "0 to 1.5 eV": 0.27}, "shares_at_the_fermi_level_percent": {"Te 5p": 71, "Sn 5s": 12, "Ag 4d": 10, "Sn 5p": 2, "Te 5s": 1, "the rest": 4}, "states_at_the_fermi_level_per_eV_per_atom_of_its_element": {"Ag 4d": 0.13, "Sn 5s": 0.21, "Sn 5p": 0.027, "Te 5s": 0.007, "Te 5p": 0.46}}, "structure": {"cell": {"a": 8.502, "c": 21.431}, "sites": [["Ag", "3a", 0, 0, 0], ["Ag", "3b", 0, 0, 0.5], ["Ag", "6c", 0, 0, 0.3721], ["Sn", "9d", 0.5, 0, 0.5], ["Te", "6c", 0, 0, 0.246], ["Te", "18h", 0.1571, 0.8429, 0.085]], "relaxed_in": "r²SCAN+rVV10", "starting_structure": "a calculated one from the Alexandria database"}, "ground_state": {"method": "r²SCAN+rVV10", "program": "our DFT code", "energy_above_hull_meV_per_atom": 72, "magnetic_order": "none"}, "notes_on_the_results": {"notes": ["Part of Sn 5p lies far down, among the s bands, which pull its lower mark down to −11.6 eV, and can pull its centre too, which comes out at −4.73 eV, so neither is given as a value.", "Within 1.5 eV of the Fermi level the density of states, per eV and atom and averaged over about 0.1 eV, is highest (0.81) at −0.95 eV. Within 1.5 eV of the Fermi level it is lowest (0.005) at +1.10 eV."]}, "run_times": {"this_property": ["Our DFT code, r²SCAN+rVV10 single point with density of states (15 atoms, 5×5×5 k-mesh, 10×10×10 k-mesh for the density of states): 90 s on 16 vCPUs (Intel Xeon)."]}}